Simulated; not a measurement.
{"material": "amorphous Ta₇₈Ge₂₂ oxide", "family": "optical oxide films and glasses", "design": {"base": "Ta", "second": "Ge", "second_percent": 22, "third": null, "third_percent": 0, "fourth": null, "fourth_percent": 0}, "nominal_atomic_percent": {"Ge": 6.49, "O": 70.5, "Ta": 23.01}, "method": "The learned potential PET-MAD-S 1.6 cooled 6 melts of about 100 atoms (starting temperature 4000 to 4400 K) at 88 to 97 K/ps, with its pressure corrected to DFT's, to 45% of their starting temperature, and then to 300 K in a few ps. r²SCAN+rVV10 then relaxed each glass's atoms and volume at 0 K. Springs kept the hot anions from pairing. So fast a quench leaves more disorder than a real glass has, and the composition may really crystallise or unmix. VASP then calculated the cells in r²SCAN+rVV10 at one k-point, without spin. A cell counts as relaxed if no force is over 0.15 eV/Å. A learned potential proposes how the ions follow a strain or a field, and directions in which it slides are pinned. That can leave one cell's modulus a fifth too high. The moduli are Voigt's averages, an upper bound. Neighbours are counted within 1.32 times the cation's usual distance to its three nearest anions, and their means are over the cations. The mean bond length averages each kind of bond's median. The formation energy is from the elements' crystals and molecules, whose runs had their own cutoff and k-meshes, with no correction. The electrons' responses are plain r²SCAN's. The spectrum is of independent electrons on a finer mesh, with the empty bands raised by HSE06's shift. Tauc's line is fitted where α is 30,000 to 200,000 per cm, and no gap is given where it ends well below the cells' lowest transitions. The index is at 633 nm, from ε∞ in a finite field, with that spectrum's dispersion.", "check_against_measurements": {"summary": "Against measurements on dense films and bulk glasses of oxides and oxynitrides, this method's mean error, and its root-mean-square error in a change, were: density 1% low and 5% (45 cases); Young's modulus 18% low and 21% (29 cases); index 1% high and 3% (34 cases); dielectric constant κ 3% low and 37% (76 cases); Tauc gap 13% low and 23% (31 cases, and 1 with no value). Over amorphous materials of all sorts, they were 1% high and 2% for 50 bond lengths, and 1% high and 13% for 53 coordination numbers. No formation energy or thermal conductivity was compared.", "properties": {"density": {"bar": "met", "least_change_taken_as_resolved": "12%"}, "Young's modulus": {"bar": "missed, with an error in a change of 21% (23% among films), against a bar of 11% and 64% for predicting no change", "least_change_taken_as_resolved": "26%"}, "refractive index": {"bar": "missed, with an error in a change of 4.1% among films, against a bar of 3.5% and 19% for predicting no change", "least_change_taken_as_resolved": "7%"}, "dielectric constant κ": {"bar": "missed, with an error in a change of 37% (45% among films), against a bar of 15% and 90% for predicting no change", "least_change_taken_as_resolved": "57%"}, "Tauc gap": {"bar": "missed, with an error in a change of 23%, against a bar of 9% and 39% for predicting no change", "least_change_taken_as_resolved": "26%"}, "mean bond length": {"bar": "missed, with an error in a change of 2.7% among films, against a bar of 2% and 22% for predicting no change", "least_change_taken_as_resolved": "4%"}, "mean coordination number": {"bar": "missed, with an error in a change of 13% (15% among films), against a bar of 10% and 69% for predicting no change", "least_change_taken_as_resolved": "17%"}}}, "density_g_per_cm3": {"mean": 6.835, "standard_error": 0.1, "cells": 6}, "youngs_modulus_gpa": {"mean": 90.189, "standard_error": 5.07, "cells": 5}, "refractive_index": {"mean": 2.016, "standard_error": 0.004, "cells": 4}, "static_dielectric_constant": {"mean": 15.758, "standard_error": 0.467, "cells": 4}, "tauc_gap_ev": {"mean": 4.714, "standard_error": 0.035, "cells": 4}, "mean_coordination": {"mean": 5.345, "standard_error": 0.065, "cells": 6}, "mean_bond_length_angstrom": {"mean": 1.92, "standard_error": 0.006, "cells": 6}, "formation_energy_ev_per_atom": {"mean": -2.768, "standard_error": 0.01, "cells": 6}, "reuss_lower_bound_on_youngs_modulus_gpa": 79.443, "neighbours": {"Ge": {"O": {"number": 4.205, "median_distance_angstrom": 1.757}}, "O": {"Ge": {"number": 0.388, "median_distance_angstrom": 1.757}, "Ta": {"number": 1.849, "median_distance_angstrom": 1.954}}, "Ta": {"O": {"number": 5.667, "median_distance_angstrom": 1.954}}}, "spectrum": {"note": "Near and below the gap it includes the defect states that so fast a quench leaves.", "photon_energy_ev": [3.7, 4.2, 4.7, 5.2, 5.7, 6.2, 6.7, 7.2, 7.7], "epsilon_2": [0.0, 0.0, 0.038, 0.608, 2.207, 4.081, 4.917, 4.942, 4.587]}, "notes_on_the_results": {"remarks": ["Cell 6 gave no elastic constants. They came out unstable, which this method's noise can cause.", "HSE06's highest filled and lowest empty levels at Γ, which may be a defect's, lie 4.52, 4.67, 4.45, 4.71 eV apart in the cells. It puts the six levels on each side of the gap 1.07 eV further apart, on average, than r²SCAN does.", "Tauc's line is fitted to the cells' mean r²SCAN spectrum of independent electrons, raised by that much, where α is 30,000 to 200,000 cm⁻¹. α first reaches 10,000 cm⁻¹ at 4.85 eV and 100,000 cm⁻¹ at 5.35 eV.", "The cells' own indices are 2.016, 2.017, 2.024, 2.006, and those cells' mean density is 6.711 g/cm³."]}, "run_times": ["melt and quench on the learned potential PET-MAD-S 1.6 (with VASP's single points, to correct its pressure), 6 runs (98 to 102 atoms): 7,724 to 9,887 s each on 4 vCPUs (AMD EPYC, Intel Xeon).", "r²SCAN+rVV10 relaxation in VASP, 6 runs (98 to 102 atoms): 776 to 4,924 s each on 16 vCPUs (AMD EPYC, Intel Xeon).", "r²SCAN response to a field in VASP, 4 runs (98 to 102 atoms): 1,460 to 3,845 s each on 16 vCPUs (AMD EPYC, Intel Xeon).", "r²SCAN+rVV10 force constants in VASP, 4 runs (98 to 102 atoms): 1,267 to 1,437 s each on 16 vCPUs (AMD EPYC).", "r²SCAN+rVV10 elastic constants in VASP, 5 runs (98 to 102 atoms): 1,728 to 2,429 s each on 16 vCPUs (AMD EPYC, Intel Xeon).", "HSE06 levels in VASP, 4 runs (98 to 102 atoms): 267 to 351 s each on 16 vCPUs (AMD EPYC, Intel Xeon).", "r²SCAN optical spectrum in VASP, 4 runs (98 to 102 atoms): 983 to 1,313 s each on 16 vCPUs (AMD EPYC, Intel Xeon).", "r²SCAN+rVV10 elastic constants in VASP, with no result: 1,913 s on 16 vCPUs (Intel Xeon)."]}